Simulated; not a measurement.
{"formula": "LiEuPSe4", "space_group": "Ama2", "property": "relaxed structure and ground state", "method": {"name": "BLYP", "program": "dft", "in_general": "The crystal is relaxed with density functional theory in a plane-wave PAW code, using BLYP, a GGA functional, with spin. DFT starts from a learned potential's guess (PET-MAD or PET-OMat) where that lies near the starting structure, and from the starting structure too where the guess goes far. A few collinear magnetic orders are tried wherever a moment survives, and the relaxation keeps the starting symmetry unless such an order lowers it. All this is at 0 K, for perfectly ordered crystals, without zero-point energy, spin–orbit coupling, a Hubbard U or long-range dispersion forces."}, "notes": ["Eu's 4f electrons are in the valence. Functionals often place such levels poorly, and we haven't tested BLYP on them."], "structure": {"cell": {"a": 9.208, "b": 10.438, "c": 9.187}, "sites": [["Li", "4a", 0, 0, 0], ["Eu", "4a", 0, 0, 0.41], ["P", "4b", 0.25, 0.2276, 1.0054], ["Se", "4b", 0.25, 0.0473, 0.1623], ["Se", "4b", 0.25, 0.4222, 0.118], ["Se", "8c", 0.0479, 0.2102, 0.8692]], "relaxed_in": "BLYP", "starting_structure": "a calculated one from the Materials Project", "before_relaxation": {"space_group": "Ama2", "cell": {"a": 9.713, "b": 10.012, "c": 7.593}, "sites": [["Li", "4a", 0, 0, 0], ["Eu", "4a", 0, 0, 0.4746], ["P", "4b", 0.25, 0.2159, 0.9989], ["Se", "4b", 0.25, 0.0291, 0.1695], ["Se", "4b", 0.25, 0.3995, 0.1691], ["Se", "8c", 0.0569, 0.213, 0.8348]]}}, "values": {"volume_Å3_per_atom": 31.53, "density_g_per_cm3": 3.8, "formation_energy_eV_per_atom": -0.933, "band_gap_eV": 0.22, "least_direct_gap_eV": 0.22, "magnetic_order": "antiferromagnetic", "net_spin_moment_μB_per_formula_unit": 0.0, "largest_atomic_spin_moment_μB": 6.78}, "notes_on_the_results": {"notes": ["Relaxed LiEuPSe₄: space group Ama2, 14 atoms in the primitive cell, 31.53 Å³ per atom, 3.80 g/cm³", "Neighbours: Li has 4 Se (2 at 2.54 and 2 at 2.79 Å) [LiSe₄, with angles of 88, 115, 123 and 124°]. Eu has 6 Se (2 at 3.08, 2 at 3.10 and 2 at 3.27 Å). P has 4 Se (2 at 2.25, 1 at 2.28 and 1 at 2.37 Å). Se1 has 1 P at 2.37 Å, 2 Li at 2.79 Å and 2 Eu at 3.27 Å. Se2 has 1 P at 2.28 Å and 2 Eu at 3.10 Å. Se3 has 1 P at 2.25 Å, 1 Li at 2.54 Å and 1 Eu at 3.08 Å. The shortest Li–Eu distance is 3.77 Å.", "DFT ends in this structure from a learned potential's guess, which lay near the starting structure.", "Formation energy: −0.933 eV per atom, from bcc Li (space group Im-3m), bcc Eu (space group Im-3m, antiferromagnetic in BLYP), black P (space group Cmce; measured enthalpies usually start from red P or else from white P, which lies higher) and trigonal Se (space group P3_121).", "Magnetism: antiferromagnetic, with no net moment. Spins are parallel out to 4.60 Å, and opposed in all of the Eu–Eu pairs at 6.95 Å and in all at 8.34 Å. The spins form alternating (010) layers, 5.2 Å apart. The moments within atomic spheres, whose radii are about 0.4 of each atom's shortest bond and so grow with it, are Eu ±6.78 μB.", "This is the lowest state found from 14 collinear starts. On the structure relaxed from parallel spins, rougher runs with fewer k-points give the states these energies in meV per Eu, by the share of Eu–Eu pairs that are opposed: this order (none at 4.60 Å and all at 6.95 Å), −4.9; half at 4.60 Å and half at 6.95 Å, −4.2; half at 4.60 Å and all at 6.95 Å, −4.1; all at 4.60 Å and none at 6.95 Å, −3.5; parallel, 0. With the full k-points, and relaxed only where that promised a gain, this state lies 4.8 meV per Eu below parallel spins. Relaxing this order promised next to no gain, so its structure is the one to which the parallel start relaxed. The list leaves out further states, from −3.3 up.", "Band gap (BLYP): 0.22 eV, direct. That is in the zone of the magnetic cell, which is twice as large as the crystal's primitive cell and folds its bands."]}, "run_times": {"this_calculation": ["BLYP single point, 9 runs (14 atoms, spin-polarised): from 13 s (32 k-points) to 69 s (108 k-points, light settings) on 4 vCPUs, summing to 7.0 min.", "BLYP single point, 13 runs (spin-polarised): from 16 s (28 atoms, 36 k-points, light settings) to 67 s (28 atoms, 48 k-points, light settings) on 16 vCPUs, summing to 6.8 min.", "BLYP relaxation, 2 runs (14 atoms, spin-polarised): 32 s (96 k-points, 2 steps) and 41 s (108 k-points, 9 steps) on 16 vCPUs (AMD EPYC).", "BLYP single point with band energies, 2 runs (28 atoms, 96 k-points, spin-polarised): 84 s (bands at 8 k-points) and 99 s (bands at 35 k-points) on 16 vCPUs.", "Together these used 3.4 vCPU-hours."]}}